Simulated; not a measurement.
{"formula": "PbSe", "space_group": "Fm-3m", "property": "the gap and the moments in a hybrid functional", "method": {"name": "a hybrid functional, starting from the crystal as relaxed in r²SCAN+rVV10", "program": "dft", "settings": {"hybrid": "r2SCAN0"}, "run_in": "r²SCAN0", "as_run": ["The DFT code calculated the crystal as relaxed in r²SCAN+rVV10, with no atom moved, in r²SCAN0, which has 25% exact exchange at every range, with the rest of exchange and correlation from r²SCAN."], "in_general": "Bands and any moments are made self-consistent in the hybrid from the ground state's magnetic order, with atoms held and without spin–orbit coupling. The less a crystal screens, the more exact exchange it needs. In our tests against 125 nonmagnetic solids' measured gaps, HSE06 was mostly nearer where PBE0 gave under 5 eV, which averaged 0.5 too wide. PBE0 was nearer above. Beyond 6.5 eV both fell short. The DFT code gives the levels and the moments, and our own scripts find the band edges among them.", "caveats": ["Spin–orbit coupling, which is left out, may narrow this gap. In our tests on 186 insulators with lead, pooled over methods from PBE and r²SCAN to hybrids and G₀W₀, it took 0.3 eV off the gap in the median, and up to 1.4."]}, "notes": ["The DFT code calculated the crystal as relaxed in r²SCAN+rVV10, with no atom moved, in r²SCAN0, which has 25% exact exchange at every range, with the rest of exchange and correlation from r²SCAN."], "structure": {"cell": {"a": 6.14}, "sites": [["Pb", "4a", 0, 0, 0], ["Se", "4b", 0.5, 0.5, 0.5]], "relaxed_in": "r²SCAN+rVV10", "starting_structure": "a measured one from the Crystallography Open Database"}, "values": {"band_gap_by_r²SCAN0_in_eV": 1.49}, "notes_on_the_results": {"notes": ["Band gap (r²SCAN0): 1.49 eV, direct, at L. Spin–orbit coupling, which is left out, may narrow this gap. In our tests on 186 insulators with lead, pooled over methods from PBE and r²SCAN to hybrids and G₀W₀, it took 0.3 eV off the gap in the median, and up to 1.4. r²SCAN+rVV10's own gap is 0.57 eV, and direct."]}, "run_times": {"this_calculation": ["r²SCAN0 single point (2 atoms, 6×6×6 k-mesh): 12 s on 16 vCPUs (Intel Xeon)."]}}